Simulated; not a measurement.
{"formula": "Ca2RhPdP2", "space_group": "Pmc2_1", "property": "plasma frequency and Fermi velocity", "method": {"name": "r²SCAN", "program": "The DFT code and BoltzTraP2 26.3.1", "known_error": "In our tests on 28 metals, its plasma frequencies missed the measured ones by 13% in the median and were mostly too high, most of all in the magnets Fe and FeSn, at 1.7 and 2.6 times the measured."}, "notes": ["BoltzTraP2 interpolated the bands from 400 irreducible k-points. The sums over the Fermi surface are at 300 K, without spin–orbit coupling. The plasma frequency is Drude's, unscreened. All electrons are taken to have one mean free path λ, which isn't calculated. Correlations that make electrons heavier are left out."], "values": {"plasma_frequency_eV": 2.6, "rms_fermi_velocity_1e5_m_per_s": 3.34, "resistivity_times_mean_free_path_1e-16_ohm_m2": 25.6, "lowest_plasma_frequency_eV": 2.2, "highest_plasma_frequency_eV": 3.19, "resistivity_times_mean_free_path_along_best_axis_1e-16_ohm_m2": 18.7, "resistivity_times_mean_free_path_along_worst_axis_1e-16_ohm_m2": 32.7}, "structure": {"cell": {"a": 4.26, "b": 8.23, "c": 6.681}, "sites": [["Ca", "2a", 0, 0.0922, 0], ["Ca", "2a", 0, 0.371, 0.4358], ["Rh", "2b", 0.5, 0.349, 0.0683], ["Pd", "2b", 0.5, 0.1543, 0.6849], ["P", "2b", 0.5, 0.1276, 0.3112], ["P", "2b", 0.5, 0.425, 0.7505]], "relaxed_in": "r²SCAN", "starting_structure": "a calculated one, made by putting other elements into a structure from the Materials Project or the Crystallography Open Database and relaxing it with the learned potential PET-OMat"}, "ground_state": {"method": "r²SCAN", "program": "dft", "energy_above_hull_meV_per_atom": 10, "magnetic_order": "none"}, "notes_on_the_results": {"notes": ["The plasma frequency is 3.19 eV along c, 2.28 along b and 2.20 along a, with a root mean square of 2.60. On their own k-mesh, these sums have 0.45 states per eV and atom at the Fermi level.", "The resistivity times λ is 18.7 × 10⁻¹⁶ Ω m² along c, 30.2 along a and 32.7 along b, with a harmonic mean of 25.6."]}, "run_times": {"this_property": ["r²SCAN single point with band energies, 5 runs (12 atoms, 200 k-points): from 15 s (bands at 69 k-points) to 33 s (bands at 320 k-points) on 16 vCPUs (AMD EPYC), summing to 1.9 min.", "BoltzTraP2, band interpolation and Boltzmann transport, 3 runs (12 atoms, 4 bands): from 3 s (69 irreducible k-points) to 4 s (400 irreducible k-points) on 4 vCPUs (AMD EPYC), summing to 10 s.", "Together these used 32 vCPU-minutes."]}}